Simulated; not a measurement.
{"formula": "C40H26K2O8", "space_group": "C2/c", "property": "band gap under pressure", "method": {"name": "r²SCAN+rVV10, from cells of slightly less and more volume with the shape and atoms relaxed, at 0 K", "program": "dft", "known_error": "In our tests of r²SCAN on nine mostly stiff crystals without moments, the gap's dE/d ln V was on average 1.0 eV from the measured one and its dE/dP 7 meV per GPa, though a soft crystal's error per GPa can be many times that."}, "notes": ["The remaining notes are on the crystal's structure and ground state.", "The gap in r²SCAN+rVV10 is typically 20 to 30% too narrow, by our tests."], "caution": "Some of these results are doubtful; see the notes after them.", "values": {"gap_slope_with_pressure_meV_per_GPa": -15.5, "gap_slope_with_log_volume_eV": 0.27, "least_direct_gap_slope_with_log_volume_eV": 0.29, "hydrostatic_bulk_modulus_GPa": 17.7}, "structure": {"cell": {"a": 34.844, "b": 6.861, "c": 5.947, "beta": 97.21}, "sites": [["K", "4e", 0, 0.2045, 0.25], ["H", "4e", 0, 0.6471, 0.25], ["H", "8f", 0.0801, 0.3902, 0.406], ["H", "8f", 0.1185, 0.0981, 0.0291], ["H", "8f", 0.1456, 0.394, 0.3087], ["H", "8f", 0.1852, 0.108, 0.94], ["H", "8f", 0.1976, 0.382, 0.2271], ["H", "8f", 0.2378, 0.1156, 0.8681], ["C", "8f", 0.0546, 0.2363, 0.7836], ["C", "8f", 0.0948, 0.2424, 0.724], ["C", "8f", 0.1031, 0.327, 0.5225], ["C", "8f", 0.1249, 0.1634, 0.8721], ["C", "8f", 0.1406, 0.3292, 0.4684], ["C", "8f", 0.1625, 0.1696, 0.82], ["C", "8f", 0.1714, 0.2503, 0.6157], ["C", "8f", 0.2113, 0.2498, 0.5572], ["C", "8f", 0.2202, 0.3234, 0.3499], ["C", "8f", 0.2424, 0.1758, 0.7053], ["O", "8f", 0.0308, 0.3613, 0.6767], ["O", "8f", 0.0453, 0.1203, 0.9269]], "relaxed_in": "r²SCAN+rVV10", "starting_structure": "a measured one from the Crystallography Open Database"}, "ground_state": {"method": "r²SCAN+rVV10", "program": "dft", "energy_above_hull_meV_per_atom": 146, "band_gap_eV": 2.74, "magnetic_order": "none"}, "notes_on_the_results": {"notes": ["With 2% less and more volume (steps of 0.02 in ln V), and the shape and atoms relaxed, the pressure changes by +0.39 and −0.32 GPa, which is a bulk modulus of 17.7 GPa. Each 1% of volume changes a by 0.09%, b by 0.50% and c by 0.37%, and the angles too.", "The r²SCAN+rVV10 gap changes by −5 meV when squeezed and by +6 meV when stretched, so dE/d ln V is 0.27 eV and dE/dP is −15.5 meV per GPa.", "The gap stays direct, so the least direct gap has nearly the same slope.", "Its elastic constants didn't settle whether the structure is mechanically stable, and these results are for it with its symmetry kept.", "A slope of under 1 eV in the volume is within the method's error, so even its sign is unsure."]}, "run_times": {"this_property": ["r²SCAN+rVV10 relaxation in a fixed cell, 9 runs (76 atoms, 60 k-points): from 31 s (4 steps) to 85 s (8 steps) on 16 vCPUs, summing to 7.3 min.", "r²SCAN+rVV10 single point with band energies, 3 runs (76 atoms, 20 k-points): from 12 s (bands at 32 k-points) to 19 s (bands at 37 k-points) on 16 vCPUs (AMD EPYC), summing to 43 s.", "Together these used 2.1 vCPU-hours."]}}